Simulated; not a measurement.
{"formula": "Rb4Au6Se3S2", "space_group": "P31m", "property": "electric field gradients and quadrupole couplings", "method": {"name": "r²SCAN+rVV10", "program": "dft", "known_error": "These runs use's own PAW data, which differ from the ground state's."}, "notes": ["The gradients are for atoms at rest. Vzz is the tensor's principal value of largest size. A coupling is the size of eQVzz/h, for the isotope's tabulated quadrupole moment Q (Stone, IAEA, INDC(NDS)-0833, 2021). A site's number counts its element's sites in the structure's order.", "Spin–orbit coupling is left out, which can move the gradients at and beside Au. In our tests it moved some heavy elements' by next to nothing, and Bi's in Bi₂Se₃ by over half.", "The remaining notes are on the crystal's structure and ground state.", "The gap in r²SCAN+rVV10 is typically 20 to 30% too narrow, by our tests.", "With spin–orbit coupling a gap in r²SCAN+rVV10 is usually too narrow, so it needn't be nearer the real one than the gap without."], "caution": "Some of these results are doubtful; see the notes after them.", "structure": {"cell": {"a": 10.059, "c": 5.088}, "sites": [["Rb", "1a", 0, 0, 0], ["Rb", "3c", 0.406, 0, 0.3261], ["Au", "6d", 0.1744, 0.7183, 0.8034], ["Se", "3c", 0.7539, 0, 0.5207], ["S", "2b", "1/3", "2/3", 0.0632]], "relaxed_in": "r²SCAN+rVV10", "starting_structure": "a calculated one, made by putting other elements into a structure from the Materials Project or the Crystallography Open Database and relaxing it with the learned potential PET-OMat"}, "values": {"sites": {"Rb1": {"Vzz_1e21_V_per_m2": -3.34, "asymmetry": 0.0, "isotope": "87Rb", "quadrupole_coupling_size_MHz": 10.8, "highest_NQR_line_MHz": 5.38}, "Rb2": {"Vzz_1e21_V_per_m2": 2.06, "asymmetry": 0.82, "isotope": "87Rb", "quadrupole_coupling_size_MHz": 6.65, "highest_NQR_line_MHz": 3.68}, "Au": {"Vzz_1e21_V_per_m2": -48.9, "asymmetry": 0.1, "Vzz_axis": "along its bonds to S and Se", "isotope": "197Au", "quadrupole_coupling_size_MHz": 647, "highest_NQR_line_MHz": 324}, "Se": {"Vzz_1e21_V_per_m2": -28.0, "asymmetry": 0.1}, "S": {"Vzz_1e21_V_per_m2": -2.84, "asymmetry": 0.0, "isotope": "33S", "quadrupole_coupling_size_MHz": 4.76, "highest_NQR_line_MHz": 2.38}}}, "ground_state": {"method": "r²SCAN+rVV10", "program": "dft", "energy_above_hull_meV_per_atom": 7, "magnetic_order": "none"}, "notes_on_the_results": {"notes": ["Among the atoms of Au, Vzz lies along 6 different directions.", "By Löwdin's projections in the DFT code, Au's d orbitals hold 9.72 electrons, and dxy + dx²−y² − (dxz + dyz)/2 − dz² is +0.23, with z along the axis of Vzz. These counts move charge from anions to cations, so they compare only between sites with like neighbours, and to about 0.03 electron. A positive imbalance makes Vzz more positive, but uneven p orbitals, which aren't counted, often outweigh it.", "The gradient at Au is less sure than the known error says. Those of linear gold(I) were 11 to 38% too small, and those of square-planar gold(III) up to 1.9 mm/s off, most of all where the measured one is near zero.", "Where the asymmetry is near 1, Vzz's sign and axis say little."]}, "run_times": {"this_property": ["r²SCAN+rVV10 single point with electric field gradients (15 atoms, 128 k-points): 1.9 min on 4 vCPUs (Intel Xeon).", "r²SCAN+rVV10 single point (15 atoms, 128 k-points): 20 s on 16 vCPUs (Intel Xeon).", "Together these used 13 vCPU-minutes."]}}